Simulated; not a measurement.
{"formula": "C12H9ClN4OS", "space_group": "P-1", "property": "orbital make-up of the electronic states", "method": {"name": "r²SCAN+rVV10, with Löwdin's projections of the states", "program": "our DFT code", "known_error": "In our tests on 61 crystals, our DFT code and VASP agreed within 0.05 eV on a centre and 1 point on a share nine times in ten, but another choice of orbitals often changes a share by 10 to 60% of itself, and typically moves a centre by 0.1 eV, or by 0.3 for an early metal's d and 0.7 for a metal's p."}, "notes": ["Our DFT code projects the states on free atoms' orbitals, made orthogonal by Löwdin's method, and our own script averages over energy, so counts and shares are approximate.", "A shell's centre is the mean energy of the middle 80% of its filled states, over all its element's atoms, and its marks are the means around their 10% and 90% points. Its count includes its share of the bonds, so a formally empty shell has one too.", "What a shell has below the lowest energy that is counted, as in the 2s bands of N, O and F, is left out, so its count can be short.", "Energies are from the valence-band top, and states are counted down to −12 eV. A shell may have gaps between its marks, so its centre is a mean and needn't be a level. Weight in a distant band can pull a mark far out, and the centre too.", "The shares of the highest filled and the lowest empty state are means over any states that are degenerate with them. Those within 0.3 eV can differ, since a flatter band nearby can outweigh that state.", "The rest of the states lies in shells that aren't named, such as most elements' outer s, or in no orbital, as between the atoms.", "The remaining notes are on the crystal's structure and ground state.", "In a crystal of molecules, the gap in r²SCAN+rVV10 was typically 35 to 45% narrower than by G₀W₀ in our tests."], "values": {"filled_shells": {"C 2p": {"electrons_per_atom": 2.5, "centre_eV": -5.59, "lower_mark_eV": -9.7, "upper_mark_eV": -1.8}, "H 1s": {"electrons_per_atom": 0.6, "centre_eV": -6.66, "lower_mark_eV": -10.0, "upper_mark_eV": -3.9}, "O 2p": {"electrons_per_atom": 4.6, "centre_eV": -3.88, "lower_mark_eV": -7.2, "upper_mark_eV": -1.2}, "N 2p": {"electrons_per_atom": 3.4, "centre_eV": -5.1, "lower_mark_eV": -9.6, "upper_mark_eV": -1.3}, "S 3p": {"electrons_per_atom": 4.3, "centre_eV": -1.41, "lower_mark_eV": -5.0, "upper_mark_eV": 0.0}, "Cl 3p": {"electrons_per_atom": 5.1, "centre_eV": -3.94, "lower_mark_eV": -7.2, "upper_mark_eV": -1.9}}, "shares_within_0.3_eV_of_the_valence_band_top_percent": {"S 3p": 79, "O 2p": 10, "C 2p": 4, "N 2p": 3, "the rest": 3}, "shares_within_0.3_eV_of_the_conduction_band_bottom_percent": {"C 2p": 65, "O 2p": 12, "S 3p": 11, "N 2p": 7, "Cl 3p": 1, "H 1s": 1, "the rest": 5}, "shares_of_the_highest_filled_state_percent": {"S 3p": 80, "O 2p": 9, "C 2p": 4, "N 2p": 4, "the rest": 3}, "shares_of_the_lowest_empty_state_percent": {"C 2p": 64, "S 3p": 12, "O 2p": 11, "N 2p": 7, "Cl 3p": 1, "H 1s": 1, "the rest": 5}}, "structure": {"cell": {"a": 7.088, "b": 7.909, "c": 11.04, "alpha": 80.18, "beta": 74.76, "gamma": 85.35}, "sites": [["C", "2i", 0.0221, 0.2556, 0.096], ["C", "2i", 0.0468, 0.6308, 0.8163], ["C", "2i", 0.069, 0.4029, 0.2722], ["C", "2i", 0.0877, 0.7757, 0.9844], ["C", "2i", 0.1256, 0.6479, 0.3705], ["C", "2i", 0.125, 0.112, 0.6342], ["C", "2i", 0.2338, 0.5544, 0.8095], ["C", "2i", 0.2723, 0.6975, 0.9758], ["C", "2i", 0.3467, 0.5883, 0.8871], ["C", "2i", 0.3512, 0.8938, 0.6049], ["C", "2i", 0.3664, 0.0908, 0.7385], ["C", "2i", 0.4482, 0.9485, 0.6846], ["H", "2i", 0.0586, 0.3504, 0.7406], ["H", "2i", 0.0274, 0.8598, 0.0539], ["H", "2i", 0.0934, 0.8606, 0.4571], ["H", "2i", 0.2958, 0.4729, 0.738], ["H", "2i", 0.3579, 0.7249, 0.0379], ["H", "2i", 0.4039, 0.7816, 0.5593], ["H", "2i", 0.4292, 0.1436, 0.8031], ["H", "2i", 0.4198, 0.1178, 0.2981], ["H", "2i", 0.4941, 0.533, 0.8754], ["O", "2i", 0.1667, 0.2919, 0.3203], ["N", "2i", 0.0405, 0.8046, 0.3955], ["N", "2i", 0.0489, 0.5727, 0.292], ["N", "2i", 0.191, 0.974, 0.5778], ["N", "2i", 0.2038, 0.1715, 0.7152], ["S", "2i", 0.3123, 0.567, 0.43], ["Cl", "2i", 0.2521, 0.1528, 0.0789]], "relaxed_in": "r²SCAN+rVV10", "starting_structure": "a measured one from the Crystallography Open Database"}, "ground_state": {"method": "r²SCAN+rVV10", "program": "our DFT code", "energy_above_hull_meV_per_atom": 260, "magnetic_order": "none"}, "run_times": {"this_property": ["Our DFT code, r²SCAN+rVV10 single point with density of states (56 atoms, 48 k-points, 336-point k-mesh for the density of states): 5.8 min on 16 vCPUs (Intel Xeon)."]}}